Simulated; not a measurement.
{"formula": "Ni2MnSnO6", "space_group": "R3", "property": "magnetic ordering temperature, exchange couplings and magnons", "method": {"name": "r²SCAN linear response, with a classical Monte Carlo", "program": "The DFT code and UppASD 6.0.2"}, "notes": ["The spins are turned slightly, with all the electrons free to relax, and the energy is mapped on E = −Σ J e·e over pairs of unit vectors, so a positive J favours parallel spins.", "The response leaves out the U with which the crystal was relaxed.", "The Curie–Weiss temperature is much rougher than an ordering temperature, and can have the wrong sign where couplings compete.", "A coupling's neighbours are the number of such pairs that an atom of its first site has, on average.", "An element's sites are numbered as they come in the structure.", "The values leave out spin–orbit coupling.", "The remaining notes are on the crystal's structure and ground state.", "In our tests on oxides, the gap in r²SCAN with a U missed measured ones by 0.5 eV on average, and was about as often too wide as too narrow.", "r²SCAN+U can choose the wrong magnetic order, or give one to a crystal that really has none."], "caution": "Some of these results are doubtful; see the notes after them.", "structure": {"cell": {"a": 5.086, "c": 13.675}, "sites": [["Ni", "3a", 0, 0, 0], ["Ni", "3a", 0, 0, 0.4973], ["Mn", "3a", 0, 0, 0.699], ["Sn", "3a", 0, 0, 0.204], ["O", "9b", 0.0331, 0.6931, 0.7674], ["O", "9b", 0.0436, 0.3721, 0.2722]], "relaxed_in": "r²SCAN+U (U = 2.4 eV on Ni and 1.7 eV on Mn)", "starting_structure": "a calculated one from the Alexandria database"}, "values": {"curie_temperature_K": 111, "mean_field_temperature_K": 175, "curie_weiss_temperature_K": -166, "model_keeps_the_order": true, "magnon_bandwidth_meV": 61, "mean_spins_with_what_they_induce_μB": {"Ni1": 1.95, "Ni2": 1.92, "Mn": 2.96}, "chief_couplings": [{"pair": "Ni2–Mn", "distance_Å": 2.76, "neighbours": 1, "spins": "opposed", "J_meV": -9.9}, {"pair": "Ni2–Mn", "distance_Å": 3.44, "neighbours": 3, "spins": "opposed", "J_meV": -10.8}, {"pair": "Ni2–Mn", "distance_Å": 6.14, "neighbours": 3, "spins": "opposed", "J_meV": 0.8}, {"pair": "Ni1–Mn", "distance_Å": 2.97, "neighbours": 3, "spins": "parallel", "J_meV": -3.3}, {"pair": "Ni1–Mn", "distance_Å": 4.12, "neighbours": 1, "spins": "parallel", "J_meV": -0.43}, {"pair": "Ni1–Ni2", "distance_Å": 3.69, "neighbours": 3, "spins": "opposed", "J_meV": -1.4}, {"pair": "Ni1–Ni2", "distance_Å": 3.74, "neighbours": 3, "spins": "opposed", "J_meV": -5.5}, {"pair": "Mn–Mn", "distance_Å": 5.42, "neighbours": 6, "spins": "parallel", "J_meV": 0.8}]}, "ground_state": {"method": "r²SCAN+U", "program": "dft", "energy_above_hull_meV_per_atom": 64, "magnetic_order": "ferrimagnetic"}, "notes_on_the_results": {"notes": ["In this calculation it is an insulator.", "All of one atom's couplings add up to: Ni1 +10.8, Ni2 +59.5, Mn +38.6 meV. In such a sum each counts as positive where it favours this order. The model fades them out between 7 and 14 Å, and each sum is of the faded ones, though the chief couplings are given whole. In the model, parallel spins lie 42 meV per spin above this order, with the structure held.", "This order isn't quite stable in the model, but cooling it in UppASD finds nothing that is lower by a thousandth of its energy.", "Near its ordering temperature its more weakly coupled spins have lost most of their order, which loosens the ties among the rest. So that temperature is from a second Monte Carlo, on a larger sample that is shaped for the stiffness left there. It is only an estimate, and may be the temperature at which the order spreads across one of that sample's layers. In one direction its order has next to no stiffness, since its layers or chains are hardly coupled or since couplings cancel, and a lone layer or chain of such spins never quite orders. So the Monte Carlo's figure is only an estimate: the temperature at which the order spreads across the finite sample that was simulated, or across one of its layers. Whether and where the real crystal orders would depend on its anisotropy and on quantum fluctuations, which are left out. In a ferrimagnet the Curie–Weiss temperature describes only the susceptibility far above the transition, and says little about the transition itself.", "The magnons are from linear spin-wave theory without anisotropy, and some spins twist almost freely, at least in one direction, so no stiffness is given for the long waves.", "The response is on a k-mesh of 216 points, with a smearing of 0.05 eV.", "With the same couplings, quantum spins that all had one S would have mean-field and Curie–Weiss temperatures (S + 1)/S times as large as these classical ones. But the model's moments differ in size, and if the real spins do too, no such factor holds.", "For Cr, Mn, Fe and Ni, r²SCAN's couplings are usually too strong (judging by Alaei et al., arXiv:2504.15764). Classical spins order too low, which partly hides that in the temperature."]}, "run_times": {"this_property": ["r²SCAN single point (10 atoms, 162 k-points, spin-polarised, light settings): 16 s on 4 vCPUs (AMD EPYC).", "r²SCAN single point with exchange couplings (10 atoms, 6×6×6 k-mesh, spin-polarised): 11 min on 4 vCPUs (Intel Xeon).", "UppASD, classical Heisenberg Monte Carlo temperature scan with the model's ground state and spin waves (3 spins and 525 couplings per cell, supercells of some thousands of spins): 7.6 min on 2 vCPUs (AMD EPYC).", "UppASD, classical Heisenberg Monte Carlo temperature scan on a larger sample (a supercell of some tens of thousands of spins): 12 min on 4 vCPUs (AMD EPYC).", "Together these used 1.8 vCPU-hours."]}}